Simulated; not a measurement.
{"formula": "C7H8CuIN2O", "space_group": "P-1", "property": "electric field gradients and quadrupole couplings", "method": {"name": "r²SCAN+rVV10", "program": "dft", "known_error": "In our tests on 74 crystals, 83 quadrupole couplings of various elements lay typically 10% from the measured ones, and within 25% four times in five, though small ones can be far off."}, "notes": ["The gradients are for atoms at rest. Vzz is the tensor's principal value of largest size. A coupling is the size of eQVzz/h, for the isotope's tabulated quadrupole moment Q (Stone, IAEA, INDC(NDS)-0833, 2021). A site's number counts its element's sites in the structure's order.", "Spin–orbit coupling is left out, which can move the gradients at and beside I. In our tests it moved some heavy elements' by next to nothing, and Bi's in Bi₂Se₃ by over half.", "Our tests had no ²H, and no ¹⁴N in a molecule. Where water or a CH₃, NH₃ or NH₄ group turns, a measured coupling is an average, and can be far smaller.", "The remaining notes are on the crystal's structure and ground state.", "r²SCAN binds monovalent Cu in halides too weakly against divalent Cu and the metal, by 0.3 to 0.5 eV for each Cu atom in our tests against measurement. So it makes the real CuCl, CuBr and CuI unstable, and halides with less Cu too stable.", "r²SCAN+rVV10 puts Cu's and Ag's filled d levels too high, so such a compound's gap is typically 0.6 to 1.1 eV too narrow, and can close."], "caution": "Some of these results are doubtful; see the notes after them.", "structure": {"cell": {"a": 7.392, "b": 7.89, "c": 8.77, "alpha": 111.71, "beta": 99.87, "gamma": 107.61}, "sites": [["N", "2i", 0.1653, 0.133, 0.4091], ["N", "2i", 0.2528, 0.6338, 0.706], ["H", "2i", 0.0388, 0.7447, 0.1802], ["H", "2i", 0.104, 0.6895, 0.52], ["H", "2i", 0.205, 0.2725, 0.9099], ["H", "2i", 0.1276, 0.2538, 0.6997], ["H", "2i", 0.1907, 0.0747, 0.0474], ["H", "2i", 0.3607, 0.881, 0.1373], ["H", "2i", 0.3907, 0.1286, 0.5404], ["H", "2i", 0.396, 0.6018, 0.9113], ["Cu", "2i", 0.3073, 0.4264, 0.5296], ["C", "2i", 0.0034, 0.9829, 0.7138], ["C", "2i", 0.0784, 0.2034, 0.7922], ["C", "2i", 0.1209, 0.8868, 0.7748], ["C", "2i", 0.1529, 0.7315, 0.6574], ["C", "2i", 0.2031, 0.9479, 0.9514], ["C", "2i", 0.2991, 0.842, 0.0017], ["C", "2i", 0.3191, 0.6858, 0.8763], ["O", "2i", 0.2599, 0.0246, 0.4586], ["I", "2i", 0.3392, 0.5466, 0.2857]], "relaxed_in": "r²SCAN+rVV10", "starting_structure": "a measured one from the Crystallography Open Database"}, "values": {"sites": {"N1": {"Vzz_1e21_V_per_m2": 8.87, "asymmetry": 0.8, "isotope": "14N", "quadrupole_coupling_size_MHz": 4.38, "highest_NQR_line_MHz": 4.16}, "N2": {"Vzz_1e21_V_per_m2": -6.49, "asymmetry": 0.21, "isotope": "14N", "quadrupole_coupling_size_MHz": 3.21, "highest_NQR_line_MHz": 2.57}, "H1": {"Vzz_1e21_V_per_m2": 2.77, "asymmetry": 0.04, "isotope": "2H", "quadrupole_coupling_size_MHz": 0.191, "highest_NQR_line_MHz": 0.146}, "H2": {"Vzz_1e21_V_per_m2": 2.76, "asymmetry": 0.09, "isotope": "2H", "quadrupole_coupling_size_MHz": 0.191, "highest_NQR_line_MHz": 0.147}, "H3": {"Vzz_1e21_V_per_m2": 2.8, "asymmetry": 0.05, "isotope": "2H", "quadrupole_coupling_size_MHz": 0.193, "highest_NQR_line_MHz": 0.148}, "H4": {"Vzz_1e21_V_per_m2": 2.71, "asymmetry": 0.04, "isotope": "2H", "quadrupole_coupling_size_MHz": 0.187, "highest_NQR_line_MHz": 0.142}, "H5": {"Vzz_1e21_V_per_m2": 2.78, "asymmetry": 0.05, "isotope": "2H", "quadrupole_coupling_size_MHz": 0.192, "highest_NQR_line_MHz": 0.146}, "H6": {"Vzz_1e21_V_per_m2": 2.83, "asymmetry": 0.05, "isotope": "2H", "quadrupole_coupling_size_MHz": 0.196, "highest_NQR_line_MHz": 0.149}, "H7": {"Vzz_1e21_V_per_m2": 3.35, "asymmetry": 0.21, "isotope": "2H", "quadrupole_coupling_size_MHz": 0.232, "highest_NQR_line_MHz": 0.186}, "H8": {"Vzz_1e21_V_per_m2": 2.8, "asymmetry": 0.07, "isotope": "2H", "quadrupole_coupling_size_MHz": 0.193, "highest_NQR_line_MHz": 0.149}, "Cu": {"Vzz_1e21_V_per_m2": -6.05, "asymmetry": 0.14, "Vzz_axis": "at 28° to its shortest bond (to N)", "isotope": "63Cu", "quadrupole_coupling_size_MHz": 32.2, "highest_NQR_line_MHz": 16.1}, "C1": {"Vzz_1e21_V_per_m2": 2.31, "asymmetry": 0.47}, "C2": {"Vzz_1e21_V_per_m2": 1.2, "asymmetry": 0.39}, "C3": {"Vzz_1e21_V_per_m2": 2.41, "asymmetry": 0.46}, "C4": {"Vzz_1e21_V_per_m2": 2.92, "asymmetry": 0.83}, "C5": {"Vzz_1e21_V_per_m2": 3.48, "asymmetry": 0.11}, "C6": {"Vzz_1e21_V_per_m2": 2.99, "asymmetry": 0.04}, "C7": {"Vzz_1e21_V_per_m2": 2.88, "asymmetry": 0.92}, "O": {"Vzz_1e21_V_per_m2": 20.6, "asymmetry": 0.74, "isotope": "17O", "quadrupole_coupling_size_MHz": 12.7, "highest_NQR_line_MHz": 3.52}, "I": {"Vzz_1e21_V_per_m2": -19.4, "asymmetry": 0.98, "isotope": "127I", "quadrupole_coupling_size_MHz": 322, "highest_NQR_line_MHz": 85.5}}}, "ground_state": {"method": "r²SCAN+rVV10", "program": "dft", "energy_above_hull_meV_per_atom": 277, "magnetic_order": "none"}, "notes_on_the_results": {"notes": ["By Löwdin's projections, Cu's d orbitals hold 9.77 electrons, and dxy + dx²−y² − (dxz + dyz)/2 − dz² is +0.10, with z along the axis of Vzz. These counts move charge from anions to cations, so they compare only between sites with like neighbours, and to about 0.03 electron. A positive imbalance makes Vzz more positive, but uneven p orbitals, which aren't counted, often outweigh it.", "Where the asymmetry is near 1, Vzz's sign and axis say little."]}, "run_times": {"this_property": ["r²SCAN+rVV10 single point with electric field gradients (40 atoms, 96 k-points): 24 s on 16 vCPUs (AMD EPYC).", "r²SCAN+rVV10 single point (40 atoms, 96 k-points): 34 s on 16 vCPUs (AMD EPYC).", "Together these used 15 vCPU-minutes."]}}